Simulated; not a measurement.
{"case": "Pt in place of Ni at the interface of NiGe(001) on Ge(001)", "method": "The results below are calculated by density functional theory, and not measured. Each follows the name of its functional. The learned potential PET-MAD relaxed 255 starting structures. From its lowest, r²SCAN in our DFT code (PAW, 500 eV, Gaussian smearing of 0.1 eV) relaxed 22 to 0.02 eV/Å on a shifted 3×2 k-mesh, and gave the listed sites' values on 5×4. The slab has a dipole correction. Its two ends are held, at the distance that PET-MAD's relaxation or else the clean cell gave, unless r²SCAN's stress across it was over 0.3 GPa and so reset that. HSE06, also in our DFT code, ran on the whole cell at r²SCAN's structures. Its value is its difference from r²SCAN on 2×2, added to r²SCAN's. Taking that on 2×2 with another shift instead moves the energies and shifts that are given by up to 0.01 eV. For 3 of HSE06's sites our DFT code warned that a state with a gap or unpaired electrons might lie lower, which wasn't pursued. Band edges are the bulk crystal's in the same functional, placed in the cell by the potential at its atoms. A site has spin only where a moment is given. Nothing has spin–orbit coupling.", "check_against_measurements": "This method failed its check against measurements: r²SCAN missed 14 segregation and partition energies at silicides and germanides by 0.46 eV (root mean square), against 0.28 eV for guessing zero, though nearly all of those rest on one study each and about half weren't at equilibrium. Its shifts at the lowest site missed 22 measured changes in the effective barrier, mostly at unknown densities of dopant, by 0.26 eV, against 0.29 eV for guessing no change, and had the right sign for only 11 of the 15 that were 0.1 eV or more. No measurement tested the segregation energy from the semiconductor's interior, which site is lowest, the barriers themselves, or any value in HSE06 or at the lower density.", "numerical_checks": "In 24 cases at contacts, r²SCAN single points in VASP came within 0.08 eV of our DFT code's for one segregation energy each and any shift, and a finer k-mesh moved those by up to 0.04 eV. A longer search found no lower site for that energy but for a form of Se in Si that only a dense sheet can take. A slab thinner by a fifth moved four dopants' energies at one contact by up to 0.07 eV from the semiconductor's interior and 0.13 eV from the metal's.", "limits": "This is one ordered interface at 0 K, with one dopant atom in each cell. It has no steps, dislocations, vacancies, clusters or second phases, which can dominate a real sample, and nothing tests whether so much of the dopant would dissolve.", "interface": "Calculated figures here are r²SCAN's, unless another method is named. NiGe (MnP type, space group Pnma, with a = 5.31, b = 3.45 and c = 5.80 Å before straining) is laid with its (001) face on Ge(001), and its [2 1 0] direction along the semiconductor's [0 1 0]. The semiconductor has r²SCAN's own lattice, and the contact is strained to fit it, by +1.7% along that direction and +3.8% across it, with a shear strain of 0.8%. That leaves it under a mean tension of 3.8 GPa, which a relaxed film lacks. That stress lowers a dopant's energy inside the contact by about 0.12 eV for each 5 Å³ that it adds, and does the opposite for one that shrinks the crystal. This orientation was picked because it fits a small cell, and needn't be the one in which a real film grows. The Ge ends in a plane of 5 Ge (a whole one has 6), with 1 bond between those atoms. The next plane has 1 Ni, and the one over it 1 Ge. At the interface, 1 Ni lies off the contact's own sites, and is counted with it. The bonds from the semiconductor to the contact, up to 1.2 times the sum of the covalent radii, are 7 Ge–Ni of 2.35 to 2.53 Å and 5 Ge–Ge of 2.43 to 2.80 Å. The slab has 30 Å of the semiconductor under 17 Å of the contact. The contact's far face is held on the strained crystal's sites, and is bare. Hydrogen closes every bond of the semiconductor's far face. In r²SCAN the Fermi level lies in or close to the valence band, so carriers bend the bands, by 0.06 eV between a depth of 8 Å and where the barrier is read. A test of whether the clean slab would keep a magnetic moment gave no result. The learned potential PET-MAD searched over where each crystal ends and how the two lie, with single atoms of Ni and Ge added or removed, and r²SCAN relaxed 10 of its lowest structures. The lowest of those was taken. Short anneals with that potential then found no lower arrangement of the same atoms. The search may have missed a lower structure, and kept only abrupt ones, so any mixing or further reaction of the two crystals is left out. The structure wasn't compared with a measured one.", "definitions": "The segregation energy is that of the cell with Pt on the lowest site found at the interface, less that with it on the lowest found in one side's interior, both in place of Ni. It is negative where the dopant prefers the interface, which reaches from about 3.7 Å under the boundary to 3.6 Å over it. The boundary is the height at which Ge, below, meets NiGe. The energies in sites count from that lowest site at the interface. Every cell is neutral and has one dopant, so in an interior too the dopants form a sheet. Its carriers can pass to the other side, 1 to 2 nm away, so that reference isn't a bulk crystal's at a set Fermi level. The shift is the doped cell's barrier for electrons less the clean cell's, from the electrostatic potential at the deep atoms of each side, so that it includes any band bending in the first 1 to 2 nm. The barrier for holes changes by as much the other way. A barrier lies between the Fermi level and a band edge of bulk Ge, and is negative where the Fermi level is in that band. Pt was also tried in place of Ge or as an interstitial, with DFT only where the potential put that near the lowest. Sites that replace different atoms are compared at the chemical potentials that the crystals Ge and NiGe set.", "warnings": ["HSE06 had a coarse k-mesh here, on which other contacts' shifts were up to about 0.1 eV off.", "In r²SCAN the fit leaves NiGe under a mean tension of 3.8 GPa, which can move a misfitting dopant's energy there by tenths of an eV from a relaxed film's.", "There is no value at a lower density, so how far the results are from a lone dopant's is untested.", "Some of these results are doubtful; see the notes after them."], "dopant_density_in_1e14_per_cm2": 1.03, "segregation_energy_eV": {"from the interior of NiGe": {"r2SCAN": -0.18, "HSE06": -0.17}}, "electron_barrier_shift_eV": {"r2SCAN": 0.0, "HSE06": -0.01}, "lowest_site_at_the_interface": {"relaxed_in": "r2SCAN", "place": "the fourth atomic layer of NiGe", "sort": "in place of Ni", "height_over_the_boundary_A": 1.7, "neighbours": "6 Ge at 2.49 to 2.67 Å and 2 Ni at 2.68 to 2.71 Å", "replaces_atom": 177}, "barriers_eV": {"r2SCAN": {"clean": {"for electrons": 0.38, "for holes": -0.03}, "doped": {"for electrons": 0.38, "for holes": -0.03}}, "HSE06": {"clean": {"for electrons": 0.73, "for holes": 0.01}, "doped": {"for electrons": 0.72, "for holes": 0.02}}}, "over_all_sorts_of_site_in_r2SCAN": {"lowest_sort": {"at the interface": "in place of Ni", "inside Ge": "in place of Ge", "inside NiGe": "in place of Ni"}, "segregation_energy_eV": {"from the interior of Ge": -1.69, "from the interior of NiGe": -0.18}, "electron_barrier_shift_eV": 0.0}, "sites": [{"relaxed_in": "r2SCAN", "place": "the interior of Ge", "sort": "in place of Ge", "height_over_the_boundary_A": -15.8, "neighbours": "4 Ge at 2.40 Å", "replaces_atom": 58, "counts_as_the_interface": false, "energy_eV": {"r2SCAN": 1.69}, "raises_the_upper_ends_levels_against_the_lowers_by_eV": {"r2SCAN": 0.21}}, {"relaxed_in": "r2SCAN", "place": "the fourth atomic layer of NiGe", "sort": "in place of Ni", "height_over_the_boundary_A": 1.7, "neighbours": "6 Ge at 2.49 to 2.67 Å and 2 Ni at 2.68 to 2.71 Å", "replaces_atom": 177, "counts_as_the_interface": true, "energy_eV": {"r2SCAN": 0.0, "HSE06": 0.0}, "electron_barrier_shift_eV": {"r2SCAN": 0.0, "HSE06": -0.01}}, {"relaxed_in": "r2SCAN", "place": "the fourth atomic layer of NiGe", "sort": "in place of Ni", "height_over_the_boundary_A": 1.9, "neighbours": "6 Ge at 2.48 to 2.60 Å and 2 Ni at 2.72 to 2.76 Å", "replaces_atom": 145, "counts_as_the_interface": true, "energy_eV": {"r2SCAN": 0.07, "HSE06": 0.06}, "electron_barrier_shift_eV": {"r2SCAN": 0.0, "HSE06": 0.0}}, {"relaxed_in": "r2SCAN", "place": "the fifth atomic layer of NiGe", "sort": "in place of Ni", "height_over_the_boundary_A": 2.3, "neighbours": "6 Ge at 2.48 to 2.62 Å and 3 Ni at 2.73 to 2.92 Å", "replaces_atom": 146, "counts_as_the_interface": true, "energy_eV": {"r2SCAN": 0.1}, "electron_barrier_shift_eV": {"r2SCAN": 0.01}}, {"relaxed_in": "r2SCAN", "place": "the fifth atomic layer of NiGe", "sort": "in place of Ni", "height_over_the_boundary_A": 2.5, "neighbours": "5 Ge at 2.45 to 2.53 Å and 4 Ni at 2.70 to 2.97 Å", "replaces_atom": 154, "counts_as_the_interface": true, "energy_eV": {"r2SCAN": 0.08}, "electron_barrier_shift_eV": {"r2SCAN": 0.0}}, {"relaxed_in": "r2SCAN", "place": "the interior of NiGe", "sort": "in place of Ni", "height_over_the_boundary_A": 7.5, "neighbours": "6 Ge at 2.45 to 2.59 Å and 4 Ni at 2.76 to 2.88 Å", "replaces_atom": 250, "counts_as_the_interface": false, "energy_eV": {"r2SCAN": 0.18, "HSE06": 0.17}}, {"relaxed_in": "r2SCAN", "place": "the interior of NiGe", "sort": "in place of Ni", "height_over_the_boundary_A": 8.2, "neighbours": "6 Ge at 2.44 to 2.59 Å and 4 Ni at 2.79 to 2.84 Å", "replaces_atom": 235, "counts_as_the_interface": false, "energy_eV": {"r2SCAN": 0.18}}], "change_in_an_electrons_potential_energy": {"about": "In r²SCAN, with the dopant on that lowest site: the median over the other atoms in slices of 4 Å, against the deep atoms of Ge.", "height_over_the_boundary_A": [-29, -26, -21, -18, -14, -10, -6, -2, 2, 6, 10, 14, 17], "eV": [0.0, 0.0, 0.0, 0.0, 0.0, 0.0, 0.0, -0.01, -0.01, 0.0, 0.0, 0.0, 0.0]}, "structures": {"about": "Cartesian positions in Å, both relaxed in r²SCAN. The doped one has the lowest site at the interface, and began from PET-MAD's relaxed structure. Atoms count from 1.", "cell": [[4.013, 8.0261, 0.0], [-8.0261, 8.0261, 0.0], [0.0, 0.0, 61.3944]], "boundary_z": 37.74, "held_atoms": [1, 2, 8, 9, 15, 16, 22, 23, 29, 30, 36, 37, 43, 44, 45, 46, 47, 48, 49, 50, 51, 52, 53, 54, 198, 199, 200, 201, 214, 215, 216, 217, 230, 231, 232, 233, 246, 247, 248, 249, 262, 263, 264, 265], "clean": ["Ge -0.010 2.310 7.882", "Ge -2.016 13.998 9.213", "Ge -6.029 7.983 10.627", "Ge -0.009 12.046 12.042", "Ge -4.022 6.026 13.460", "Ge 1.998 10.033 14.879", "Ge -2.014 4.014 16.298", "Ge -0.009 6.323 7.883", "Ge -6.029 9.985 9.212", "Ge -6.029 11.995 10.627", "Ge -4.022 8.033 12.042", "Ge -4.022 10.040 13.460", "Ge -2.015 6.020 14.878", "Ge -2.014 8.026 16.297", "Ge -0.010 10.336 7.882", "Ge 1.997 5.971 9.213", "Ge 1.997 7.983 10.627", "Ge -4.022 12.046 12.042", "Ge -4.022 14.052 13.460", "Ge -2.015 10.033 14.879", "Ge -2.014 12.040 16.298", "Ge -4.023 6.323 7.883", "Ge 1.997 9.985 9.212", "Ge -2.016 3.969 10.627", "Ge 4.004 8.033 12.042", "Ge -0.009 2.014 13.460", "Ge -2.015 14.046 14.878", "Ge -6.028 8.026 16.297", "Ge -4.023 10.336 7.882", "Ge -2.016 5.972 9.213", "Ge -2.016 7.983 10.627", "Ge -0.009 4.020 12.042", "Ge -0.009 6.026 13.460", "Ge -6.028 10.033 14.879", "Ge 1.999 4.014 16.298", "Ge -4.023 14.349 7.883", "Ge -2.016 9.985 9.213", "Ge -2.016 11.995 10.627", "Ge -0.009 8.033 12.042", "Ge -0.009 10.040 13.460", "Ge 1.998 6.020 14.878", "Ge 1.999 8.026 16.297", "H -0.009 3.816 7.617", "H -0.009 1.657 6.500", "H -0.009 5.671 6.500", "H -0.009 7.829 7.618", "H -0.009 11.842 7.617", "H -0.010 9.683 6.500", "H -4.023 7.829 7.619", "H -4.023 5.671 6.500", "H -4.023 11.842 7.617", "H -4.022 9.683 6.500", "H -4.022 13.697 6.500", "H -4.022 15.855 7.619", "Ge 4.005 8.026 17.717", "Ge -0.008 2.006 19.136", "Ge -2.013 14.047 20.558", "Ge -6.026 8.028 21.979", "Ge -0.006 12.037 23.392", "Ge -4.023 6.017 24.809", "Ge 2.003 10.033 26.246", "Ge -2.017 4.018 27.666", "Ge 4.008 8.020 29.077", "Ge -0.008 4.014 17.718", "Ge -0.007 6.021 19.138", "Ge -6.027 10.032 20.555", "Ge 2.000 4.011 21.974", "Ge -4.019 8.030 23.399", "Ge -4.017 10.037 24.821", "Ge -2.018 6.011 26.226", "Ge -2.010 8.018 27.635", "Ge -0.011 4.024 29.090", "Ge -0.007 8.026 17.716", "Ge -0.007 10.032 19.135", "Ge 2.000 6.021 20.558", "Ge 2.001 8.027 21.979", "Ge -4.018 12.037 23.392", "Ge -4.019 14.041 24.811", "Ge -2.006 10.039 26.237", "Ge -2.008 12.048 27.661", "Ge -0.006 7.999 29.053", "Ge -0.008 12.040 17.718", "Ge -4.020 6.021 19.138", "Ge 1.999 10.032 20.556", "Ge -2.013 4.013 21.973", "Ge 4.007 8.028 23.401", "Ge -0.005 2.011 24.821", "Ge -2.014 14.047 26.232", "Ge -6.029 8.028 27.648", "Ge -0.009 12.045 29.094", "Ge -4.021 8.026 17.716", "Ge -4.020 10.032 19.136", "Ge -2.013 6.022 20.557", "Ge -2.012 8.028 21.979", "Ge -0.007 4.011 23.392", "Ge -0.006 6.014 24.814", "Ge -6.025 10.042 26.243", "Ge 2.004 4.020 27.674", "Ge -4.014 8.033 29.049", "Ge -4.021 12.040 17.718", "Ge -4.020 14.047 19.138", "Ge -2.013 10.031 20.554", "Ge -2.012 12.036 21.973", "Ge -0.005 8.026 23.400", "Ge -0.001 10.035 24.819", "Ge 2.002 6.010 26.231", "Ge 2.007 8.012 27.649", "Ge -4.007 12.050 29.091", "Ge -0.029 2.004 30.486", "Ge -5.980 6.053 31.944", "Ge -6.013 8.086 33.363", "Ge -0.015 12.008 34.835", "Ge -4.318 6.027 36.215", "Ge -1.775 1.861 37.879", "Ge -0.001 6.028 30.527", "Ge -6.032 10.030 31.873", "Ge -6.010 12.011 33.302", "Ge -4.066 8.114 34.875", "Ge -3.799 10.168 36.271", "Ge -2.203 6.168 37.468", "Ge -0.026 9.993 30.462", "Ge 2.022 6.033 31.941", "Ge 2.013 8.049 33.367", "Ge -3.920 12.004 34.624", "Ge -4.042 14.004 36.000", "Ge -1.210 8.295 38.191", "Ge -4.005 6.053 30.491", "Ge 1.957 10.012 31.889", "Ge -2.095 3.999 33.280", "Ge 0.011 0.078 34.796", "Ge 0.062 2.116 36.225", "Ge -2.339 13.780 37.760", "Ge -4.012 10.023 30.482", "Ge -2.023 6.055 31.944", "Ge -2.030 8.030 33.438", "Ge -0.078 3.945 34.606", "Ge -0.122 5.911 36.032", "Ge -5.926 10.801 37.437", "Ge -3.991 14.055 30.525", "Ge -2.008 9.978 31.908", "Ge -1.925 12.002 33.270", "Ge 0.029 8.058 34.825", "Ge 0.100 10.015 36.417", "Ge 1.967 5.280 37.155", "Ni 3.095 8.634 39.692", "Ni -2.247 2.904 40.124", "Ge -6.598 7.987 39.125", "Ge 0.147 2.423 40.828", "Ni -6.157 7.175 42.435", "Ni 0.615 1.540 43.161", "Ge 3.528 7.800 41.950", "Ge -1.731 2.178 43.676", "Ni -3.094 5.468 39.695", "Ni -4.514 8.011 40.343", "Ge -0.934 4.591 39.093", "Ge -2.271 7.292 40.908", "Ni -0.583 3.901 42.495", "Ni -1.793 6.332 43.163", "Ge -2.844 4.540 41.877", "Ge -4.094 7.042 43.650", "Ni -5.825 10.209 39.711", "Ni 1.047 4.676 40.367", "Ge -3.565 9.885 39.184", "Ge -4.652 12.094 40.720", "Ni -2.970 8.851 42.465", "Ni -4.157 11.220 43.079", "Ge -5.332 9.458 41.956", "Ge 1.522 3.786 43.652", "Ni -0.166 7.017 39.842", "Ni -1.299 9.533 40.287", "Ge 2.096 6.549 39.221", "Ge 0.980 8.781 40.874", "Ni 2.642 5.521 42.463", "Ni 1.432 7.948 43.144", "Ge 0.300 6.140 42.010", "Ge -0.908 8.626 43.668", "Ni -2.519 12.136 39.567", "Ni -3.809 14.332 40.331", "Ge -0.286 11.487 39.075", "Ge -5.300 5.755 40.758", "Ni 0.206 10.371 42.417", "Ni -0.932 12.802 43.074", "Ge -2.099 11.117 41.816", "Ge -3.275 13.448 43.619", "Ni -1.884 10.416 37.726", "Ni 3.061 8.699 45.282", "Ni -2.165 3.082 45.933", "Ge -6.627 8.052 44.729", "Ge 0.183 2.424 46.475", "Ni -6.181 7.171 48.081", "Ni 3.070 8.724 50.904", "Ni -2.142 3.105 51.550", "Ni 0.638 1.543 48.737", "Ge -6.627 8.059 50.345", "Ge 3.517 7.818 47.536", "Ge -1.704 2.207 49.292", "Ge 0.184 2.464 52.121", "Ni -6.194 7.193 53.686", "Ni 0.628 1.575 54.348", "Ge 3.508 7.854 53.140", "Ge -1.709 2.236 54.894", "Ni -3.357 5.512 45.270", "Ni -4.542 7.932 45.917", "Ge -1.025 4.827 44.752", "Ge -2.215 7.261 46.469", "Ni -0.576 3.951 48.074", "Ni -3.350 5.516 50.901", "Ni -4.549 7.921 51.549", "Ni -1.767 6.363 48.730", "Ge -1.012 4.848 50.339", "Ge -2.912 4.620 47.529", "Ge -4.103 7.032 49.290", "Ge -2.223 7.279 52.121", "Ni -0.576 3.983 53.686", "Ni -1.780 6.391 54.348", "Ge -2.913 4.644 53.140", "Ge -4.117 7.052 54.894", "Ni -5.758 10.323 45.279", "Ni 1.064 4.686 45.925", "Ge -3.416 9.699 44.712", "Ge -4.613 12.070 46.474", "Ni -2.968 8.778 48.080", "Ni -5.760 10.331 50.900", "Ni 1.063 4.710 51.545", "Ni -4.176 11.183 48.739", "Ge -3.416 9.666 50.344", "Ge -5.306 9.434 47.540", "Ge 1.505 3.814 49.286", "Ge -4.633 12.093 52.121", "Ni -2.984 8.799 53.686", "Ni -4.188 11.206 54.348", "Ge -5.321 9.460 53.140", "Ge 1.501 3.841 54.894", "Ni -0.138 7.110 45.266", "Ni -1.343 9.529 45.934", "Ge 2.203 6.430 44.733", "Ge 0.986 8.853 46.480", "Ni 2.644 5.560 48.079", "Ni -0.140 7.118 50.902", "Ni -1.339 9.524 51.554", "Ni 1.440 7.960 48.741", "Ge 2.201 6.451 50.345", "Ge 0.308 6.215 47.530", "Ge -0.897 8.635 49.294", "Ge 0.986 8.884 52.121", "Ni 2.635 5.588 53.686", "Ni 1.431 7.996 54.348", "Ge 0.297 6.249 53.140", "Ge -0.906 8.657 54.894", "Ni -2.541 11.950 45.259", "Ni -3.741 14.330 45.918", "Ge -0.218 11.276 44.697", "Ge -5.419 5.657 46.475", "Ni 0.235 10.379 48.083", "Ni -2.546 11.936 50.901", "Ni -3.749 14.340 51.548", "Ni -0.966 12.791 48.741", "Ge -0.207 11.271 50.343", "Ge -2.100 11.050 47.533", "Ge -3.305 13.451 49.292", "Ge -5.433 5.674 52.121", "Ni 0.227 10.404 53.686", "Ni -0.977 12.812 54.348", "Ge -2.110 11.065 53.140", "Ge -3.314 13.473 54.894"], "doped": ["Ge -0.010 2.310 7.832", "Ge -2.016 13.998 9.162", "Ge -6.026 7.983 10.576", "Ge -0.006 12.046 11.990", "Ge -4.017 6.026 13.407", "Ge 2.003 10.033 14.825", "Ge -2.008 4.013 16.244", "Ge -0.009 6.323 7.832", "Ge -6.029 9.985 9.162", "Ge -6.026 11.996 10.575", "Ge -4.019 8.033 11.990", "Ge -4.017 10.039 13.407", "Ge -2.010 6.019 14.824", "Ge -2.008 8.026 16.243", "Ge -0.010 10.336 7.832", "Ge 1.997 5.972 9.162", "Ge 2.000 7.983 10.576", "Ge -4.019 12.046 11.990", "Ge -4.017 14.052 13.407", "Ge -2.010 10.033 14.825", "Ge -2.008 12.039 16.244", "Ge -4.023 6.323 7.832", "Ge 1.997 9.985 9.162", "Ge -2.013 3.970 10.575", "Ge 4.007 8.033 11.990", "Ge -0.004 2.013 13.407", "Ge -2.010 14.045 14.825", "Ge -6.021 8.026 16.243", "Ge -4.023 10.336 7.832", "Ge -2.016 5.972 9.162", "Ge -2.013 7.983 10.576", "Ge -0.006 4.020 11.990", "Ge -0.004 6.026 13.407", "Ge -6.023 10.033 14.825", "Ge 2.005 4.013 16.244", "Ge -4.023 14.349 7.833", "Ge -2.016 9.985 9.162", "Ge -2.013 11.996 10.575", "Ge -0.006 8.033 11.990", "Ge -0.004 10.039 13.407", "Ge 2.003 6.019 14.825", "Ge 2.006 8.026 16.243", "H -0.009 3.816 7.567", "H -0.009 1.657 6.450", "H -0.009 5.671 6.450", "H -0.009 7.829 7.568", "H -0.009 11.842 7.567", "H -0.010 9.683 6.449", "H -4.023 7.829 7.568", "H -4.023 5.671 6.450", "H -4.023 11.842 7.567", "H -4.022 9.683 6.450", "H -4.022 13.697 6.450", "H -4.022 15.855 7.569", "Ge 4.013 8.026 17.661", "Ge 0.001 2.006 19.080", "Ge -2.004 14.046 20.501", "Ge -6.016 8.027 21.920", "Ge 0.005 12.036 23.334", "Ge -4.010 6.017 24.750", "Ge 2.017 10.032 26.186", "Ge -2.002 4.018 27.604", "Ge 4.024 8.018 29.018", "Ge -0.001 4.014 17.662", "Ge 0.002 6.020 19.081", "Ge -6.018 10.031 20.498", "Ge 2.011 4.010 21.917", "Ge -4.008 8.029 23.340", "Ge -4.005 10.035 24.762", "Ge -2.004 6.011 26.165", "Ge -1.995 8.016 27.576", "Ge 0.004 4.023 29.028", "Ge 0.000 8.026 17.661", "Ge 0.002 10.032 19.079", "Ge 2.009 6.020 20.501", "Ge 2.011 8.027 21.920", "Ge -4.007 12.036 23.334", "Ge -4.007 14.041 24.752", "Ge -1.993 10.037 26.178", "Ge -1.995 12.047 27.599", "Ge 0.010 7.999 28.993", "Ge 0.000 12.040 17.662", "Ge -4.011 6.020 19.081", "Ge 2.008 10.031 20.498", "Ge -2.002 4.012 21.916", "Ge 4.018 8.027 23.341", "Ge 0.007 2.010 24.761", "Ge -2.002 14.046 26.171", "Ge -6.015 8.026 27.589", "Ge 0.005 12.046 29.028", "Ge -4.014 8.026 17.661", "Ge -4.012 10.031 19.079", "Ge -2.004 6.021 20.500", "Ge -2.002 8.027 21.921", "Ge 0.004 4.010 23.334", "Ge 0.007 6.014 24.754", "Ge -6.012 10.040 26.183", "Ge 2.018 4.018 27.612", "Ge -4.000 8.030 28.989", "Ge -4.014 12.039 17.662", "Ge -4.011 14.046 19.082", "Ge -2.004 10.030 20.497", "Ge -2.002 12.036 21.916", "Ge 0.006 8.026 23.341", "Ge 0.012 10.034 24.760", "Ge 2.016 6.010 26.171", "Ge 2.022 8.011 27.589", "Ge -3.993 12.047 29.028", "Ge -0.012 2.004 30.425", "Ge -5.967 6.048 31.882", "Ge -6.002 8.083 33.295", "Ge 0.011 11.989 34.767", "Ge -4.266 6.032 36.108", "Ge -1.755 1.808 37.834", "Ge 0.017 6.024 30.464", "Ge -6.015 10.032 31.813", "Ge -5.987 12.009 33.251", "Ge -4.043 8.116 34.785", "Ge -3.785 10.149 36.206", "Ge -2.189 6.120 37.409", "Ge -0.009 9.997 30.395", "Ge 2.040 6.028 31.881", "Ge 2.025 8.050 33.297", "Ge -3.895 12.007 34.579", "Ge -4.039 14.021 35.935", "Ge -1.194 8.221 38.180", "Ge -3.989 6.050 30.431", "Ge 1.973 10.015 31.823", "Ge -2.068 3.997 33.220", "Ge 0.018 0.088 34.726", "Ge 0.080 2.112 36.178", "Ge -2.277 13.948 37.630", "Ge -3.996 10.022 30.420", "Ge -2.004 6.051 31.879", "Ge -2.006 8.031 33.363", "Ge -0.055 3.939 34.555", "Ge -0.091 5.902 35.988", "Ge -5.908 10.801 37.396", "Ge -3.976 14.051 30.462", "Ge -1.988 9.981 31.840", "Ge -1.907 11.998 33.211", "Ge 0.046 8.041 34.761", "Ge 0.124 9.993 36.348", "Ge 1.995 5.287 37.128", "Ni 3.095 8.630 39.680", "Ni -2.216 2.883 40.094", "Ge -6.616 7.992 39.119", "Ge 0.154 2.424 40.813", "Ni -6.157 7.198 42.451", "Ni 0.619 1.553 43.155", "Ge 3.510 7.826 41.970", "Ge -1.733 2.182 43.676", "Ni -3.103 5.442 39.654", "Ni -4.517 8.031 40.333", "Ge -0.926 4.606 39.087", "Ge -2.278 7.279 40.882", "Ni -0.586 3.900 42.489", "Ni -1.808 6.320 43.147", "Ge -2.849 4.525 41.842", "Ge -4.096 7.041 43.659", "Ni -5.815 10.221 39.683", "Ni 1.036 4.682 40.371", "Ge -3.583 9.804 39.068", "Ge -4.705 12.102 40.750", "Ni -2.978 8.834 42.454", "Ni -4.158 11.221 43.077", "Ge -5.331 9.475 41.941", "Ge 1.516 3.793 43.658", "Ni -0.154 6.991 39.844", "Ni -1.287 9.518 40.258", "Ge 2.102 6.540 39.209", "Ge 0.978 8.775 40.865", "Ni 2.630 5.534 42.483", "Ni 1.417 7.956 43.152", "Ge 0.292 6.144 42.018", "Ge -0.918 8.620 43.663", "Pt -2.525 12.188 39.453", "Ni -3.838 14.366 40.380", "Ge -0.196 11.402 38.949", "Ge -5.253 5.818 40.789", "Ni 0.211 10.367 42.411", "Ni -0.936 12.797 43.051", "Ge -2.093 11.069 41.836", "Ge -3.277 13.455 43.608", "Ni -1.848 10.317 37.654", "Ni 3.058 8.704 45.284", "Ni -2.167 3.083 45.931", "Ge -6.630 8.061 44.733", "Ge 0.182 2.427 46.476", "Ni -6.182 7.171 48.082", "Ni 3.070 8.725 50.903", "Ni -2.143 3.105 51.548", "Ni 0.638 1.545 48.737", "Ge -6.627 8.060 50.346", "Ge 3.518 7.819 47.537", "Ge -1.706 2.208 49.291", "Ge 0.183 2.465 52.121", "Ni -6.194 7.193 53.686", "Ni 0.628 1.575 54.348", "Ge 3.508 7.854 53.140", "Ge -1.709 2.236 54.894", "Ni -3.360 5.508 45.267", "Ni -4.543 7.933 45.922", "Ge -1.030 4.830 44.746", "Ge -2.219 7.261 46.469", "Ni -0.578 3.953 48.074", "Ni -3.350 5.515 50.901", "Ni -4.550 7.923 51.549", "Ni -1.770 6.364 48.730", "Ge -1.013 4.849 50.340", "Ge -2.915 4.620 47.528", "Ge -4.104 7.032 49.290", "Ge -2.225 7.279 52.121", "Ni -0.576 3.983 53.686", "Ni -1.780 6.391 54.348", "Ge -2.913 4.644 53.140", "Ge -4.117 7.052 54.894", "Ni -5.760 10.325 45.278", "Ni 1.057 4.688 45.928", "Ge -3.420 9.696 44.706", "Ge -4.615 12.073 46.470", "Ni -2.969 8.781 48.079", "Ni -5.760 10.332 50.900", "Ni 1.063 4.710 51.544", "Ni -4.175 11.185 48.736", "Ge -3.417 9.668 50.343", "Ge -5.307 9.437 47.540", "Ge 1.505 3.816 49.285", "Ge -4.632 12.094 52.121", "Ni -2.984 8.799 53.686", "Ni -4.188 11.206 54.348", "Ge -5.321 9.460 53.140", "Ge 1.501 3.841 54.894", "Ni -0.144 7.111 45.266", "Ni -1.346 9.529 45.927", "Ge 2.196 6.437 44.741", "Ge 0.981 8.856 46.478", "Ni 2.643 5.561 48.077", "Ni -0.141 7.119 50.901", "Ni -1.339 9.524 51.553", "Ni 1.439 7.962 48.739", "Ge 2.200 6.452 50.345", "Ge 0.305 6.217 47.532", "Ge -0.899 8.636 49.294", "Ge 0.985 8.884 52.121", "Ni 2.635 5.588 53.686", "Ni 1.431 7.996 54.348", "Ge 0.297 6.249 53.140", "Ge -0.906 8.657 54.894", "Ni -2.543 11.952 45.247", "Ni -3.743 14.334 45.915", "Ge -0.219 11.278 44.691", "Ge -5.423 5.657 46.473", "Ni 0.232 10.380 48.081", "Ni -2.547 11.936 50.900", "Ni -3.750 14.341 51.546", "Ni -0.969 12.791 48.738", "Ge -0.208 11.271 50.343", "Ge -2.102 11.051 47.526", "Ge -3.307 13.452 49.291", "Ge -5.434 5.674 52.121", "Ni 0.227 10.404 53.686", "Ni -0.977 12.812 54.348", "Ge -2.110 11.065 53.140", "Ge -3.314 13.473 54.894"]}, "notes_on_the_results": {"warnings": ["In r²SCAN the Fermi level of the clean and doped cells lies at or past a band edge of Ge. Carriers then limit the shift, which depends on the method's gap and the slab's thickness.", "In HSE06 the Fermi level of the clean and doped cells lies at or past a band edge of Ge. Carriers then limit the shift, which depends on the method's gap and the slab's thickness."]}, "run_times": ["r²SCAN relaxation in our DFT code, 23 runs (265 to 266 atoms): 681 to 1,224 s each on 32 vCPUs (AMD EPYC).", "search of the dopant's sites with the learned potential PET-MAD (265 atoms): 1,641 s on 16 vCPUs (AMD EPYC).", "r²SCAN single point in our DFT code, 10 runs (2 to 265 atoms): 5 to 622 s each on 16 vCPUs (AMD EPYC).", "r²SCAN single point in our DFT code, 8 runs (265 atoms): 443 to 658 s each on 32 vCPUs (AMD EPYC).", "run in our DFT code that needed a larger machine (265 atoms): 1,120 s on 32 vCPUs (AMD EPYC).", "r²SCAN single point in our DFT code (265 atoms): 1,124 s on 60 vCPUs (Intel Xeon).", "HSE06 single point in our DFT code, 8 runs (265 atoms): 637 to 1,645 s each on 60 vCPUs (AMD EPYC, Intel Xeon).", "r²SCAN band edges of a bulk crystal in our DFT code, 2 runs (2 atoms): 6 to 7 s each on 16 vCPUs (AMD EPYC).", "HSE06 band edges of a bulk crystal in our DFT code (2 atoms): 9 s on 16 vCPUs (AMD EPYC)."]}